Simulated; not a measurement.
{"formula": "TiVN2", "space_group": "P4/mmm", "property": "core-level shift in X-ray photoemission", "of": {"line": "N 1s", "reference": "TiN, in space group 225"}, "method": {"name": "r²SCAN without spin–orbit coupling, with a core electron lifted to the Fermi level on one atom in a supercell of 64 atoms, and the valence electrons relaxed (ΔSCF). Our own script subtracts the reference crystal's result", "program": "VASP 6.6.1", "known_error": "Our only tests on magnets were ten lines of Fe, Co, Ni, NiO, Co₃Sn₂S₂, CuBi₂O₄ and VN (to which r²SCAN gives moments), of which divalent Cu's lay 1.5 eV below the measured one, and the others from 0.7 below to 0.4 above, while in ionic oxides without moments most lines were about 1 eV too high."}, "notes": ["The spins were started in the crystal's antiferromagnetic order. The reference, TiN, is calculated with no moments allowed, so any shift includes what the moments themselves do.", "The sites of N are numbered as the structure lists them, and a value without a site is the mean over its atoms.", "A positive shift is a higher binding energy than the reference's. The initial-state part is from the level's depth in the ground state, and the screening part is positive where the hole is screened less well than in the reference. Satellites, vibrations and surfaces are left out.", "The level's depth is from the crystal's own cell, and the screening part from two runs of the supercell with the same settings, with the hole and without. There the hole's atom is a species of its own, and the others may have softer PAW files.", "The reference was calculated at its measured structure.", "The remaining notes are on the crystal's structure and ground state.", "r²SCAN can give a metal moments that are too large, or that the real one lacks, and can choose the wrong order."], "caution": "The crystal's structure or ground state is in some doubt; see the notes after the results.", "values": {"binding_energy_from_the_fermi_level_eV": 397.0, "binding_energy_shift_eV": -0.17, "initial_state_part_eV": -0.15, "screening_part_eV": -0.02, "binding_energy_from_the_fermi_level_by_site_eV": {"N1": 396.88, "N2": 397.13}, "binding_energy_shift_by_site_eV": {"N1": -0.29, "N2": -0.04}, "initial_state_part_by_site_eV": {"N1": -0.23, "N2": -0.07}, "screening_part_by_site_eV": {"N1": -0.05, "N2": 0.02}, "counted_from": "the Fermi level", "reference_counted_from": "the Fermi level"}, "structure": {"cell": {"a": 2.975, "c": 4.195}, "sites": [["Ti", "1a", 0, 0, 0], ["V", "1d", 0.5, 0.5, 0.5], ["N", "1b", 0, 0, 0.5], ["N", "1c", 0.5, 0.5, 0]], "relaxed_in": "r²SCAN", "starting_structure": "an ordered model of a disordered alloy, made by putting other elements into a structure from the Materials Project or the Crystallography Open Database and relaxing it with the learned potential PET-OMat"}, "ground_state": {"method": "r²SCAN", "program": "our DFT code", "energy_above_hull_meV_per_atom": 25, "magnetic_order": "antiferromagnetic"}, "notes_on_the_results": {"notes": ["The remaining notes are on the crystal's structure and ground state.", "In its magnetic order, a distortion strains the crystal by up to 0.3%, which is averaged out in the structure that is given."]}, "run_times": {"this_property": ["VASP, r²SCAN ground state with its core levels, 2 runs: 46 s (2 atoms, 22×22×22 k-mesh) and 6.0 min (8 atoms, 1,152 k-points, spin-polarised) on 16 vCPUs (AMD EPYC).", "VASP, r²SCAN ΔSCF core-level binding energy from a ground state and a core-hole run, 3 runs: from 6.1 min (54 atoms, 4×4×4 k-mesh) to 32 min (64 atoms, 45 k-points, spin-polarised) on 16 vCPUs (AMD EPYC), summing to 67 min.", "Together these used 20 vCPU-hours.", "Its runs, timed or not, include those on its reference."]}}